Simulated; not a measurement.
{"material": "amorphous Zr₀.₉Y₀.₁O₁.₉₅ on AlGaAs₂", "family": "amorphous insulators on silicon, germanium and other cubic channels", "design": {"channel": "AlGaAs2", "host": "Zr", "guest": "Y", "share": 0.1, "nitrogen": 0}, "what": "one cell of amorphous Zr₀.₉Y₀.₁O₁.₉₅", "formula": "Y4Zr31O68", "method": "Quenched from the melt with the learned potential PET-MAD, which also gave the vibrations, and relaxed with its cell in r²SCAN (our DFT code). The gap with vibrations is from one snapshot, so its difference from the gap at rest is noisy. A gap is at Γ. It passes over one filled level for every 20 anions, and up to as many empty ones that are spread over fewer than ten atoms. The optical permittivity is from r²SCAN in VASP.", "check_against_measurements": {"summary": "This method failed its check, against internal photoemission from one group on 12 channels and photoemission from seven groups on silicon. Between channels, a change in the insulator's conduction edge over the channel's valence edge was 0.68 eV off (root mean square), where 0.5 was allowed and predicting no change gives 0.70. A change of insulator was 0.69 eV off for electrons, against 0.64, and 0.87 for holes, against 0.92. Without silica, both were about twice as far off as predicting no change. Against internal photoemission, the conduction edges of insulators other than silica lay 0.5 eV too low on silicon, on average, and 0.5 eV too high on germanium. Barriers for holes were 0.7 eV too high on average, and Al₂O₃'s and HfO₂'s on silicon 0.9 to 2.3 eV too high. Nine of the alloy channels weren't compared, SiGe among them. The channel's gap, which the barrier for electrons subtracts, is unchecked, as are the density, the permittivity and the bonds.", "properties": {}}, "caveats": ["By our own rule, a cell is partly crystallised if its cations' strongest Bragg peak is over half a perfect crystal's. Glassy ones have 0.15 to 0.4 of it, and some lie between.", "The hybrid's gaps of these glasses can miss those of real films by about 2 eV either way. Silica's is 9.9 eV against a measured 8.9 (Afanas'ev and Stesmans, 2000)."], "quench_ps": 13.8, "partly_crystallised": false, "density_g_cm3": 5.067, "optical_permittivity_zz": 4.257, "gap_ev": {"r2scan": 4.314, "hse06": 5.389, "dielectric_dependent_pbe0": 6.013, "dielectric_dependent_pbe0_with_vibrations": 5.726}, "cations": {"Y": {"anions_around": 6.0, "median_bond_angstrom": 2.262}, "Zr": {"anions_around": 6.355, "median_bond_angstrom": 2.118}}, "largest_force_left_ev_angstrom": 0.014, "structure_from_learned_potential": {"lattice_angstrom": [[11.233, 0.0, 0.0], [0.0, 11.233, 0.0], [0.0, 0.0, 11.233]], "sites_fractional": [["Y", 0.9417, 0.2713, 0.0936], ["O", 0.5994, 0.8492, 0.2128], ["Zr", 0.9134, 0.9391, 0.9672], ["Zr", 0.4193, 0.8649, 0.6602], ["Zr", 0.7307, 0.4239, 0.9534], ["Zr", 0.1307, 0.8669, 0.148], ["O", 0.3577, 0.9088, 0.8148], ["O", 0.2161, 0.2474, 0.2234], ["O", 0.9221, 0.7541, 0.6377], ["O", 0.8972, 0.5116, 0.5953], ["O", 0.6891, 0.7141, 0.7271], ["O", 0.4013, 0.5617, 0.5284], ["Zr", 0.0884, 0.1897, 0.348], ["O", 0.8506, 0.1019, 0.9996], ["Zr", 0.6121, 0.1405, 0.6488], ["O", 0.455, 0.181, 0.7228], ["O", 0.6407, 0.116, 0.4762], ["Zr", 0.7734, 0.9309, 0.2124], ["O", 0.1819, 0.1602, 0.6968], ["Zr", 0.4165, 0.8414, 0.2096], ["Y", 0.52, 0.1584, 0.2887], ["Zr", 0.2902, 0.6471, 0.4104], ["O", 0.0979, 0.9448, 0.9757], ["O", 0.6478, 0.5315, 0.4506], ["O", 0.118, 0.8981, 0.7322], ["O", 0.1882, 0.1139, 0.4799], ["Zr", 0.8175, 0.1842, 0.8346], ["O", 0.7034, 0.0911, 0.2538], ["O", 0.3194, 0.3696, 0.5973], ["O", 0.7533, 0.8625, 0.043], ["O", 0.1825, 0.4105, 0.8183], ["Zr", 0.4654, 0.5018, 0.1588], ["O", 0.9827, 0.1245, 0.7869], ["O", 0.3596, 0.4939, 0.314], ["Zr", 0.136, 0.2397, 0.8514], ["Zr", 0.1067, 0.7556, 0.6158], ["O", 0.4496, 0.6792, 0.1289], ["O", 0.7149, 0.4858, 0.7566], ["O", 0.4071, 0.2361, 0.4306], ["Zr", 0.7351, 0.4434, 0.2874], ["Zr", 0.3271, 0.1904, 0.5923], ["O", 0.8599, 0.8495, 0.8302], ["Zr", 0.8919, 0.8338, 0.4561], ["O", 0.077, 0.9139, 0.506], ["O", 0.7136, 0.0482, 0.7773], ["Zr", 0.1922, 0.4304, 0.2203], ["O", 0.1501, 0.5809, 0.3125], ["O", 0.5327, 0.7422, 0.928], ["O", 0.1003, 0.1889, 0.0204], ["O", 0.3035, 0.9349, 0.0866], ["Zr", 0.4658, 0.4067, 0.4584], ["Zr", 0.268, 0.1261, 0.0907], ["O", 0.4349, 0.6867, 0.7049], ["O", 0.199, 0.6772, 0.7785], ["O", 0.953, 0.887, 0.1427], ["O", 0.7225, 0.606, 0.9513], ["O", 0.6431, 0.5941, 0.2147], ["Zr", 0.8521, 0.6236, 0.7477], ["O", 0.8899, 0.3357, 0.9088], ["O", 0.7779, 0.3832, 0.1233], ["O", 0.9653, 0.5939, 0.8688], ["Zr", 0.6371, 0.7043, 0.3801], ["Zr", 0.7412, 0.4044, 0.5854], ["O", 0.4387, 0.4726, 0.8023], ["O", 0.9296, 0.1964, 0.2706], ["O", 0.8835, 0.9802, 0.3524], ["O", 0.3653, 0.0063, 0.5562], ["O", 0.2485, 0.8034, 0.29], ["O", 0.2779, 0.7963, 0.5322], ["Zr", 0.6394, 0.7228, 0.0631], ["O", 0.7933, 0.7737, 0.3056], ["Zr", 0.811, 0.138, 0.4151], ["Y", 0.4602, 0.2947, 0.9063], ["O", 0.7173, 0.7983, 0.5123], ["Zr", 0.0434, 0.0568, 0.6207], ["O", 0.4326, 0.1877, 0.1084], ["Zr", 0.5624, 0.6161, 0.8103], ["O", 0.4015, 0.995, 0.3099], ["O", 0.8616, 0.9832, 0.5846], ["O", 0.575, 0.3366, 0.5836], ["Zr", 0.2554, 0.9537, 0.4187], ["O", 0.1529, 0.023, 0.2571], ["O", 0.2948, 0.1884, 0.9174], ["Zr", 0.7482, 0.8848, 0.6913], ["O", 0.1712, 0.5838, 0.558], ["O", 0.0944, 0.3691, 0.3791], ["O", 0.5755, 0.9428, 0.6489], ["O", 0.7764, 0.3234, 0.4203], ["O", 0.0216, 0.7101, 0.4431], ["O", 0.5544, 0.3698, 0.2848], ["O", 0.3076, 0.4632, 0.08], ["Y", 0.1296, 0.5491, 0.9515], ["O", 0.1722, 0.7298, 0.0296], ["O", 0.9726, 0.1725, 0.5009], ["Zr", 0.3087, 0.5283, 0.6888], ["O", 0.0617, 0.4361, 0.1006], ["O", 0.7746, 0.2419, 0.6588], ["O", 0.5543, 0.4416, 0.0139], ["Zr", 0.0148, 0.5266, 0.4394], ["O", 0.6556, 0.2718, 0.882], ["O", 0.8816, 0.5302, 0.329], ["Zr", 0.2116, 0.8386, 0.8774], ["O", 0.4596, 0.7387, 0.3708]]}, "structure_after_r2scan": {"lattice_angstrom": [[11.405, -0.138, -0.056], [-0.138, 11.08, 0.279], [-0.056, 0.279, 11.087]], "sites_fractional": [["Y", 0.9427, 0.2733, 0.095], ["O", 0.6005, 0.8641, 0.1967], ["Zr", 0.9194, 0.9396, 0.9509], ["Zr", 0.4186, 0.8582, 0.6576], ["Zr", 0.733, 0.4251, 0.9534], ["Zr", 0.1301, 0.8633, 0.1443], ["O", 0.356, 0.9067, 0.8078], ["O", 0.2231, 0.2511, 0.2355], ["O", 0.9208, 0.7511, 0.6329], ["O", 0.9018, 0.5095, 0.592], ["O", 0.6769, 0.7118, 0.719], ["O", 0.4037, 0.5616, 0.5296], ["Zr", 0.0867, 0.1901, 0.3525], ["O", 0.846, 0.0916, 0.0166], ["Zr", 0.6087, 0.144, 0.6501], ["O", 0.4539, 0.1735, 0.7283], ["O", 0.6422, 0.1184, 0.479], ["Zr", 0.7804, 0.9511, 0.1947], ["O", 0.1725, 0.1528, 0.7037], ["Zr", 0.4203, 0.848, 0.2036], ["Y", 0.5257, 0.1631, 0.2955], ["Zr", 0.2927, 0.6482, 0.4093], ["O", 0.1002, 0.9407, 0.9664], ["O", 0.6549, 0.5371, 0.4495], ["O", 0.1118, 0.8903, 0.7301], ["O", 0.1869, 0.1101, 0.4845], ["Zr", 0.81, 0.1807, 0.8431], ["O", 0.7052, 0.1002, 0.2553], ["O", 0.3199, 0.3632, 0.5968], ["O", 0.7598, 0.865, 0.0328], ["O", 0.1822, 0.4056, 0.8184], ["Zr", 0.4657, 0.5039, 0.1546], ["O", 0.9688, 0.0967, 0.8037], ["O", 0.3623, 0.4972, 0.3137], ["Zr", 0.1376, 0.2313, 0.8587], ["Zr", 0.1025, 0.7486, 0.612], ["O", 0.4484, 0.6847, 0.1315], ["O", 0.7181, 0.4863, 0.7604], ["O", 0.413, 0.2328, 0.4404], ["Zr", 0.7377, 0.448, 0.2861], ["Zr", 0.3228, 0.1821, 0.5991], ["O", 0.8549, 0.8325, 0.8252], ["Zr", 0.8915, 0.8347, 0.4489], ["O", 0.0713, 0.913, 0.5042], ["O", 0.7122, 0.0414, 0.7799], ["Zr", 0.197, 0.4346, 0.2253], ["O", 0.1536, 0.5848, 0.3113], ["O", 0.5346, 0.7384, 0.9239], ["O", 0.1005, 0.1847, 0.0323], ["O", 0.3, 0.9386, 0.0828], ["Zr", 0.4665, 0.4065, 0.4634], ["Zr", 0.2707, 0.1285, 0.1073], ["O", 0.4263, 0.6783, 0.7118], ["O", 0.1975, 0.6721, 0.7798], ["O", 0.9575, 0.889, 0.1337], ["O", 0.7299, 0.613, 0.9456], ["O", 0.644, 0.5996, 0.2103], ["Zr", 0.8464, 0.6373, 0.7647], ["O", 0.886, 0.3328, 0.909], ["O", 0.7802, 0.3835, 0.1255], ["O", 0.9646, 0.5862, 0.8748], ["Zr", 0.6381, 0.7124, 0.3743], ["Zr", 0.7464, 0.4126, 0.5865], ["O", 0.4375, 0.4588, 0.7986], ["O", 0.9292, 0.208, 0.2768], ["O", 0.8873, 0.988, 0.3428], ["O", 0.3674, 0.0052, 0.5508], ["O", 0.2523, 0.806, 0.2886], ["O", 0.2743, 0.7953, 0.5308], ["Zr", 0.6448, 0.7292, 0.0586], ["O", 0.7909, 0.7837, 0.2963], ["Zr", 0.8131, 0.1372, 0.4197], ["Y", 0.463, 0.2856, 0.9108], ["O", 0.7165, 0.8048, 0.5053], ["Zr", 0.0379, 0.0469, 0.6268], ["O", 0.4349, 0.1994, 0.1109], ["Zr", 0.5588, 0.6066, 0.8154], ["O", 0.3955, 0.006, 0.299], ["O", 0.8571, 0.985, 0.5762], ["O", 0.5789, 0.3377, 0.589], ["Zr", 0.2551, 0.9555, 0.4136], ["O", 0.1527, 0.0237, 0.2551], ["O", 0.2926, 0.1849, 0.9245], ["Zr", 0.7389, 0.8842, 0.6839], ["O", 0.1718, 0.5803, 0.5561], ["O", 0.0975, 0.3692, 0.3829], ["O", 0.572, 0.9427, 0.6477], ["O", 0.7762, 0.3256, 0.4246], ["O", 0.0186, 0.7098, 0.438], ["O", 0.5543, 0.375, 0.286], ["O", 0.3085, 0.4681, 0.0784], ["Y", 0.1322, 0.5459, 0.9492], ["O", 0.1707, 0.7256, 0.0315], ["O", 0.9748, 0.1737, 0.5062], ["Zr", 0.3061, 0.521, 0.6906], ["O", 0.0662, 0.4325, 0.1046], ["O", 0.7735, 0.2438, 0.6666], ["O", 0.5559, 0.4574, 0.0017], ["Zr", 0.0139, 0.5241, 0.4382], ["O", 0.6559, 0.2653, 0.8956], ["O", 0.8866, 0.5319, 0.3193], ["Zr", 0.2116, 0.8354, 0.8751], ["O", 0.463, 0.7498, 0.3703]]}, "run_times": ["r²SCAN and HSE06 on the channel's crystal in our DFT code (8 atoms): 41 s on 16 vCPUs (AMD EPYC).", "melt, quench and vibrations of the glass with PET-MAD, 6 runs (103 atoms): 875 to 2,463 s each on 4 vCPUs (AMD EPYC, Intel Xeon).", "r²SCAN relaxation of the glass in our DFT code, 6 runs (103 atoms): 186 to 377 s each on 16 vCPUs (AMD EPYC).", "levels of the glass in our DFT code, once with HSE06 and twice with dielectric-dependent PBE0, 6 runs (103 atoms): 260 to 349 s each on 16 vCPUs (AMD EPYC, Intel Xeon).", "melt and quench of the insulator on the channel with PET-MAD, 10 runs (224 atoms): 934 to 1,354 s each on 16 vCPUs (AMD EPYC, Intel Xeon).", "r²SCAN relaxation of the stack in our DFT code, 10 runs (224 atoms): 198 to 638 s each on 16 vCPUs (AMD EPYC, Intel Xeon)."]}